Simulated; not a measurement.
{"formula": "C8H5NO4", "space_group": "Pna2_1", "property": "effective masses", "method": {"name": "r²SCAN+rVV10 without spin–orbit coupling or phonons, as the bare bands' conductivity masses, averaged over each edge's carriers at 300 K", "program": "The DFT code and BoltzTraP2 26.3.1"}, "notes": ["A carrier's mass is the harmonic mean over directions.", "The distance to the next band is the least at one k-point, among the states within 0.1 eV of the edge.", "Values are capped at 50 mₑ. A heavier mass is only rough, and the interpolation's noise can make it far too light.", "Coordinates of k are in the reciprocal axes of the conventional cell.", "The remaining notes are on the crystal's structure and ground state.", "In a crystal of molecules, the gap in r²SCAN+rVV10 was typically 35 to 45% narrower than by G₀W₀ in our tests."], "caution": "Some of these results are doubtful; see the notes after them.", "values": {"electron_mass_mₑ": 5.1, "electron_masses_by_direction_mₑ": {"along c": 2.3, "along b": 7.2, "along a": "over 50"}, "electron_density_of_states_mass_mₑ": 8.5, "effective_density_of_conduction_states_at_300_K_per_cm3": 6.2e+20, "conduction_bottom_at": "zone-boundary point k = (0.5, 0.5, 0.5)", "distance_to_the_next_conduction_band_eV": 0.0, "hole_mass_mₑ": 20, "hole_masses_by_direction_mₑ": {"along a": 16, "along c": 18, "along b": 29}, "hole_density_of_states_mass_mₑ": 19, "effective_density_of_valence_states_at_300_K_per_cm3": 2.1e+21, "valence_top_at": "near k = (0, 0.11, 0.2)", "distance_to_the_next_valence_band_eV": 0.0}, "structure": {"cell": {"a": 9.132, "b": 13.096, "c": 5.939}, "sites": [["C", "4a", 0.0587, 0.1824, 0], ["C", "4a", 0.0528, 0.2823, 0.0779], ["C", "4a", 0.1165, 0.3138, 0.2801], ["C", "4a", 0.1281, 0.1136, 0.1401], ["C", "4a", 0.1436, 0.0028, 0.114], ["C", "4a", 0.1892, 0.1419, 0.3454], ["C", "4a", 0.187, 0.243, 0.4159], ["C", "4a", 0.2546, 0.5476, 0.9556], ["H", "4a", -0.0077, 0.8397, 0.3429], ["H", "4a", 0.1099, 0.3932, 0.3296], ["H", "4a", 0.1366, 0.5482, 0.9811], ["H", "4a", 0.1919, 0.0307, 0.6161], ["H", "4a", 0.2624, 0.7672, 0.0717], ["O", "4a", 0.0496, 0.5583, 0.5239], ["O", "4a", 0.0744, 0.671, 0.26], ["O", "4a", 0.1055, 0.9479, 0.9611], ["O", "4a", 0.2111, 0.9659, 0.3002], ["N", "4a", 0.0282, 0.6438, 0.4443]], "relaxed_in": "r²SCAN+rVV10", "starting_structure": "a measured one from the Crystallography Open Database"}, "ground_state": {"method": "r²SCAN+rVV10", "program": "dft", "energy_above_hull_meV_per_atom": 405, "magnetic_order": "none"}, "notes_on_the_results": {"notes": ["Electrons, whose edge lies at the zone-boundary point k = (0.5, 0.5, 0.5): 2.30 mₑ along c, 7.20 along b and 59 along a, with a harmonic mean of 5.08. Their density-of-states mass, with all bands and valleys, is 8.50 mₑ. Two bands meet at the edge, to within 5 meV.", "HSE06 puts the valence top at Γ, so the holes' masses may differ from these.", "The remaining notes are on the crystal's structure and ground state.", "Its volume ends 8% smaller than in the measured structure from which it began. The calculation leaves out thermal and zero-point expansion."], "on_the_method": {"known_error": "We have no test on crystals of molecules or on bands as narrow as its electrons' and holes', whose masses depend strongly on the functional, and whose real carriers often hop as small polarons."}}, "run_times": {"this_property": ["r²SCAN+rVV10 single point with band energies, 6 runs (72 atoms, 12 k-points): from 11 s (bands at 2 k-points) to 5.3 min (bands at 320 k-points) on 16 vCPUs (Intel Xeon), summing to 12 min.", "BoltzTraP2, band interpolation and Boltzmann transport (72 atoms, 16 bands, 180 irreducible k-points): 4 s on 4 vCPUs (Intel Xeon).", "Together these used 3.3 vCPU-hours."]}}